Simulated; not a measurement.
{"formula": "Ba3(BO3)2", "space_group": "C2/m", "property": "band gap", "method": {"name": "HSE06, without phonons or spin–orbit coupling, but for the values that name the coupling", "program": "dft", "known_error": "In our tests on crystals other than halides to which it gave 4 to 6 eV, HSE06 missed 14 measured band gaps by 0.4 eV on average, nearly always too narrow, and 28 edges of absorption by as much, either way."}, "caution": "The crystal's structure or ground state is in some doubt; see the notes after the results.", "values": {"band_gap_eV": 4.61, "gap_type": "direct", "valence_top_at": "Γ", "conduction_bottom_at": "Γ", "least_direct_gap_eV": 4.61, "band_gap_with_spin_orbit_eV": 4.61}, "structure": {"cell": {"a": 9.878, "b": 5.462, "c": 7.24, "beta": 117.85}, "sites": [["Ba", "2a", 0, 0, 0], ["Ba", "4i", 0.1989, 0, 0.6708], ["B", "4i", 0.4614, 0, 0.2697], ["O", "4i", 0.3037, 0, 0.1667], ["O", "8j", 0.0433, 0.2816, 0.317]], "relaxed_in": "r²SCAN", "starting_structure": "a calculated one from the Alexandria database"}, "ground_state": {"method": "r²SCAN", "program": "dft", "energy_above_hull_meV_per_atom": 32, "band_gap_eV": 3.51, "magnetic_order": "none"}, "notes_on_the_results": {"notes": ["Spin–orbit coupling doesn't change the gap in r²SCAN on this structure, and so is taken not to change HSE06's.", "The remaining notes are on the crystal's structure and ground state.", "The crystal lies 32 meV per atom above another structure of this formula, one from our own calculations in space group C2/c."]}, "run_times": {"this_property": ["HSE06 single point with band energies (11 atoms, 30 k-points, bands at 5 k-points): 8 s on 16 vCPUs (AMD EPYC).", "r²SCAN+SOC single point with band energies (11 atoms, 60 k-points, with a search for the band edges over many further k-points): 13 s on 16 vCPUs (AMD EPYC).", "Together these used 5.6 vCPU-minutes.", "Of these, the runs added for a study of the band edges with spin–orbit coupling (methods run: r²SCAN+SOC) used 3.5 vCPU-minutes.", "A calculation may also rest on runs that weren't added for it."]}}